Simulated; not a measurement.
{"formula": "Bi2Mo2O9", "space_group": "P2_1/c", "property": "a calculation that gave no result", "of": "relaxed structure and ground state", "method": {"name": "AM05", "program": "VASP 6.6.1", "in_general": "The crystal is relaxed with density functional theory in VASP, a plane-wave PAW code, using AM05, a GGA functional, with spin. DFT starts from a learned potential's guess (PET-MAD or PET-OMat) where that lies near the starting structure, and from the starting structure too where the guess goes far. A few collinear magnetic orders are tried wherever a moment survives, and the relaxation keeps the starting symmetry unless such an order lowers it. All this is at 0 K, for perfectly ordered crystals, without zero-point energy, spin–orbit coupling, a Hubbard U or long-range dispersion forces. VASP gives the energies, forces and stresses, and our own optimiser moves the atoms and the cell, with the stress corrected for the finite cutoff."}, "notes": ["Its times may leave out other runs that it had begun."], "structure": {"relaxed_in": null, "starting_structure": "a measured one from the Crystallography Open Database", "before_relaxation": {"space_group": "P2_1/c", "cell": {"a": 11.899, "b": 10.813, "c": 16.86, "beta": 134.76}, "sites": [["Bi", "4e", 0.0027, 0.1232, 0.2441], ["Bi", "4e", 0.3408, 0.6228, 0.253], ["Bi", "4e", 0.345, 0.6229, 0.6033], ["Bi", "4e", 0.3566, 0.1209, 0.6002], ["Mo", "4e", 0.0053, 0.625, 0.9216], ["Mo", "4e", 0.0079, 0.6272, 0.5893], ["Mo", "4e", 0.3301, 0.623, 0.9173], ["Mo", "4e", 0.3365, 0.1321, 0.9209], ["O", "4e", 0.075, 0.241, 0.674], ["O", "4e", 0.079, 0.505, 0.899], ["O", "4e", 0.091, 0.006, 0.907], ["O", "4e", 0.098, 0.74, 0.694], ["O", "4e", 0.137, 0.2, 0.038], ["O", "4e", 0.143, 0.056, 0.595], ["O", "4e", 0.158, 0.563, 0.605], ["O", "4e", 0.168, 0.687, 0.056], ["O", "4e", 0.211, 0.512, 0.808], ["O", "4e", 0.214, 0.249, 0.899], ["O", "4e", 0.22, 0.743, 0.909], ["O", "4e", 0.227, 0.011, 0.823], ["O", "4e", 0.432, 0.546, 0.044], ["O", "4e", 0.436, 0.066, 0.053], ["O", "4e", 0.449, 0.692, 0.903], ["O", "4e", 0.453, 0.187, 0.903], ["O", "4e", 0.467, 0.739, 0.752], ["O", "4e", 0.472, 0.007, 0.745]]}}, "notes_on_the_results": {"notes": ["It was stopped before it finished."]}, "run_times": {"this_calculation": ["The learned potential PET-MAD, first guess at the structure, which DFT may not use (104 atoms): 50 s on 4 vCPUs (AMD EPYC).", "VASP, AM05 single point, unfinished (104 atoms, 4 k-points, spin-polarised, light settings): 10 h on 32 vCPUs (AMD EPYC).", "Together these used 320 vCPU-hours."]}}